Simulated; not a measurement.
{"title": "A matched pair for the selective deposition of HfO₂: Hf(NMe₂)₄, with Si(nPr)Cl₃ as the inhibitor, on W(110) and on Si₃N₄", "precursor": "Hf(NMe₂)₄ [tetrakis(dimethylamido)hafnium]", "inhibitor": "Si(nPr)Cl₃ [trichloro(propyl)silane]", "co-reactant": "H₂O [water]", "series": ["Selective deposition: each precursor, after Si(nPr)Cl₃ [trichloro(propyl)silane], on two surfaces. The first is bare W(110), and the second is amorphous Si₃N₄ with 4.3 NH₂ and 4.3 NH per nm²", "Selective deposition: Hf(NMe₂)₄ [tetrakis(dimethylamido)hafnium], after each inhibitor, on two surfaces. The first is bare W(110), and the second is amorphous Si₃N₄ with 4.3 NH₂ and 4.3 NH per nm²"], "method": "Plane-wave PAW DFT, on periodic slabs. Learned potentials quenched any glass and proposed the poses and paths, and r²SCAN+rVV10 refined the lowest, so it gives the structures, bond lengths and charges. The other functionals' energies are single points on those structures, with hybrids only where the slab has a gap. A lower pose or path may exist, and only a few sorts of first reaction were searched. On a layer those were up to three sorts at what is left of the surface, and one attack on the inhibitor.", "known_errors": "Such calculations failed our test of whether they predict a measured selectivity. A kinetic rule, which we fixed beforehand, turned their energies into a call of growth on one surface, on the other, or with no selectivity. It was right for 22 of 50 published cases (44%), where always saying “no selectivity” is right for 25. Of the 25 selective cases it got 6 and had 3 backwards, and it called 9 of the other 25 selective. Where all the functionals agreed it was right for 19 of 38. On 24 further cases it got 11, as does that same guess. This tests the slabs, the energies and that rule together, and says nothing of any one energy's accuracy. The simpler comparisons of rates that are given here weren't tested themselves, and neither they nor the methods' agreement should be read as a forecast of whether or where a film grows. Each surface is one small, ideal patch, which is taken to stay as it is. A rate is that of the most reactive site that was found, however scarce, so a face with few such sites can seem as reactive as one with many. Steps, grain boundaries, dirt, later reactions, the precursor's decomposition in the gas and the growth of nuclei are left out, so a ratio of first steps' rates isn't a film's selectivity. This method's transition states missed our check against measurements: r²SCAN+rVV10 put 18 of 19, mostly of small molecules on silicon and metals, lower against the gas than experiments do, and was off by 0.38 eV on average (76% of their mean size, or 3.7 decades in a rate at 250 °C), and rev-vdW-DF2 by 0.30 eV (59%). A second check judged r²SCAN+rVV10's mean errors by pass marks that we fixed beforehand. Its measurements are mostly of small molecules, and its desorptions mostly of weakly bound ones, near 200 K. The 55 free-energy barriers to desorption from metals were 22% off, mostly too high, which passes, but is no better than guessing one value for all (rev-vdW-DF2 was 30% off, mostly too low, and misses). Without Au and Ag r²SCAN+rVV10's error is 32%, which would miss. The 31 on bare oxides and graphite were 18% off, which passes (rev-vdW-DF2 was 29% off, and misses). The 20 prefactors of desorption were 1.5 decades off, mostly too high, which only just passes, but is no better than guessing one value for all. The 16 free-energy barriers to a first reaction on metals were 26% off, mostly too low, which misses (rev-vdW-DF2 was 26% off, mostly too low, and misses). The 14 free-energy barriers to a layer's decomposition on metals were 51% off, mostly too high, which misses, and is no better than guessing one value for all (rev-vdW-DF2 was 50% off, and misses). The worst was four times too high, in a perfect layer that left its fragments no free site, and 3 more layers gave no value. The 10 chances that a precursor reacts at a collision were 4.2 decades off, too high in 8, which misses, and is no better than guessing one value for all (rev-vdW-DF2 was 4.0 decades off, too high in 8, and misses). About half of those references are our estimates from the dose that saturates a face, whereas the calculation is for its best site. The 12 chances that H₂ or CH₄ reacts at a collision with a metal were 1.6 decades off, too high in 12, which passes (rev-vdW-DF2 was 1.0 decades off, too high in 10, and passes). The 43 full layers' densities were 27% off, which misses. On metals the outcome was right for 42 of 43 molecules that react on heating, and 18 of 27 that leave whole, which misses. Another 5 of its slowest cases hadn't ended. No rate was checked for a precursor of Mo, Ru or Hf, on a native oxide, or for any precursor on a layer. The Si₃N₄ slab isn't in its lowest form. The values here count from the slab as it was prepared, unless they say otherwise.", "definitions": "Energies are electronic ones, in eV, with no zero-point term. A binding energy, a top and a reaction energy count from the surface and the molecule apart, and are negative where they lie lower. A reaction's top is its highest saddle, or what stands in for one, and its products may lie higher still. Its barrier is that top above the whole molecule's bound state, as it's given. No barrier was searched between that state and the gas or a path's start, so the desorption barrier is taken as the binding's size. A reaction's values are those of the site where its path was followed, and its product may lie lower at another. A table of the fastest reaction's rates takes each method's own fastest at each temperature. But on a layer each reaction's way in from the gas was followed too, and gives the top where it's the harder step. A layer's loss counts from the intact layer, with any co-reactant apart. It's that of one of the better-held molecules, so a weaker one may go sooner, and the last ones later. A method that has no value for it is given r²SCAN+rVV10's in the fates. Those and the uptakes are a freshly dosed layer's, before any co-reactant. A star marks what is bound to the surface, and ·H a molecule or ligand that has taken up a hydrogen.", "rates": {"about": "Rates are by transition-state theory, from each named method's energies on r²SCAN+rVV10's structures, with a value for each temperature. The spread is the range of the methods' logarithms. rev-vdW-DF2 and optB88-vdW are close kin, so their agreement shows little. Gases are ideal, with their translation, rigid rotation, symmetry number and spin. Calculated vibrations are r²SCAN+rVV10's harmonic ones, of the whole molecule and of the surface's light atoms that it engages. A small imaginary one counts as real, and any under 50 cm⁻¹ is raised to that. Estimated vibrations come from a rule of ours, which turns a gas's rigid motions into soft vibrations and is fitted to calculated ones, so their prefactors are only typical ones. On 919 calculated states, most of them outside that fit, it misses the free energy's thermal part by 12% on average (about 13-fold in a rate at 280 °C), and by far more with bulky ligands, so it's shifted to match a like calculated state where there is one. For a bulky precursor that is bonded or reacting on an insulator's layer, that shift instead comes from fits of ours to how tightly its structure is held, made on about 4,000 calculated states. With each face left out in turn, they miss those states' thermal part by 5% on average (about threefold in a rate at 250 °C). They're less sure in the most crowded states, and at a top that is no saddle. On a conductor's layer the same fits are used, and are less sure, since they were made on insulators. They're corrected there by half of their mean miss on the clean face, for that precursor or else for others. Every site is taken to cover 0.2 nm², to match the calculated one, to ignore its neighbours and to trap each molecule that strikes it while it's empty. Desorption follows from that by detailed balance. “At once” marks a constant over kT/h, about 10¹³ s⁻¹, where this theory fails and no spread is given. A reaction's rate is how fast an unreacted site is converted for good, if that were its only reaction. A product can fall back until its by-product leaves, or until a further step uses it up, which is assumed to take a second. Only the time that a site spends unreacted is counted, so a rate can exceed that step's. A layer's group that leaves as a molecule counts as lost only once it's in the gas. An H atom that splits off an arriving molecule on a metal is assumed not to return. The rate includes the wait for a molecule, so it can't exceed the collisions, and methods that all reach that limit may still differ on the barrier. Tunnelling, other conformers and a weakly bound molecule's free gliding are left out, so the spread isn't the whole error. These are single steps on an ideal face, and not rates of growth.", "celsius": [150, 250, 350], "pressures_Pa": {"precursor": 10, "inhibitor": 100, "co-reactant": 100}}, "surfaces": {"W(110)": {"is": "bare W(110)", "work_function_eV": {"r²SCAN+rVV10": 4.99}}, "Si₃N₄": {"is": "amorphous Si₃N₄ with 4.3 NH₂ and 4.3 NH per nm²", "note": "This is one patch of 1.2 nm² of one glass, whose sites differ from each other and from other patches'. Its top has tetrahedra that share an edge, which may be unusually reactive.", "slab's_band_edges_from_the_vacuum_eV": {"r²SCAN+rVV10": {"highest_filled": -4.53, "lowest_empty": -0.76}, "HSE06-D3(BJ)": {"highest_filled": -5.15, "lowest_empty": -0.75}}}}, "precursor_on_the_clean_surfaces": {"W(110)": {"whole_molecule": {"held_by": "3 bonds between its Hf and the face's W and 3 bonds between its N and the face's W", "shortest_distances_Å": {"its Hf to the face's W": 2.97, "its N to the face's W": 2.3}, "its_most_stretched_bond": "Hf–N, by 7%", "bader_charge_of_the_bound_molecule_e": -0.37, "binding_energy_eV": {"r²SCAN+rVV10": -4.02, "rev-vdW-DF2": -3.41, "optB88-vdW": -3.36, "spread": "0.66 eV (16%)"}, "vibrations": "calculated", "desorption": {"log10_prefactor_per_second_at_250_C": 23.8, "log10_rate_constant_per_second": {"r²SCAN+rVV10": [-23.7, -14.6, -8.5], "rev-vdW-DF2": [-16.6, -8.8, -3.6], "optB88-vdW": [-15.9, -8.3, -3.2], "spread": [7.8, 6.3, 5.3]}}}, "fastest_reaction_by_r²SCAN+rVV10_at_250_C": {"equation": "Hf(NMe₂)₄ → C₈H₂₃HfN₄* + H*, by C–H scission", "sort": "scission of one of its C–H bonds", "lengths_at_its_top_Å": {"C–H, parting": 1.48}, "bader_charge_of_the_gas's_atoms_at_its_end_e": -1.24, "reaction_energy_eV": {"r²SCAN+rVV10": -4.89, "rev-vdW-DF2": -4.13, "optB88-vdW": -3.96, "spread": "0.93 eV (19%)"}, "vibrations": "calculated", "log10_prefactor_per_second_at_250_C": 13.2}, "other_reactions": [{"equation": "Hf(NMe₂)₄ → Hf(NMe₂)₃* + NMe₂*", "doubts": ["Some of these results are doubtful; see the notes after them."], "r²SCAN+rVV10": {"reaction_energy_eV": -4.24}, "notes_on_the_results": {"doubts": ["At 250 °C its product mostly falls back.", "One of its bonds parts where no saddle was located, so its saddle is that of another stage."]}}]}, "Si₃N₄": {"cell": "1.16 nm², 105 atoms before the gas, 1×1 k-points and 510 eV", "doubts": ["Some of these results are doubtful; see the notes after them."], "whole_molecule": {"held_by": "1 bond between its N and the face's Si and 2 bonds between its Hf and the face's N", "shortest_distances_Å": {"its N to the face's Si": 1.94, "its Hf to the face's N": 2.43}, "its_most_stretched_bond": "Hf–N, by 20%", "bader_charge_of_the_bound_molecule_e": -0.08, "binding_energy_eV": {"r²SCAN+rVV10": -1.25, "rev-vdW-DF2": -0.98, "optB88-vdW": -1.29, "HSE06-D3(BJ)": -1.34, "ωB97M-V": -1.46, "spread": "0.48 eV (38%)"}, "vibrations": "calculated", "desorption": {"log10_prefactor_per_second_at_250_C": 23.6, "log10_rate_constant_per_second": {"r²SCAN+rVV10": [10.5, 13.0, "at once"], "rev-vdW-DF2": ["at once", "at once", "at once"], "optB88-vdW": [9.9, 12.6, "at once"], "HSE06-D3(BJ)": [9.3, 12.1, "at once"], "ωB97M-V": [7.9, 10.9, 13.0]}}}, "fastest_reaction_by_r²SCAN+rVV10_at_250_C": {"equation": "N–H* + Hf(NMe₂)₄ → N–Hf(NMe₂)₃* + HNMe₂", "doubts": ["Some of these results are doubtful; see the notes after them."], "sort": "exchange of its NMe₂ with the face's N–H", "lengths_at_its_top_Å": {"N–H, parting": 1.32, "H–N, forming": 1.27, "Hf–N, forming": 2.56}, "reaction_energy_with_the_by_product_in_the_gas_eV": {"r²SCAN+rVV10": -0.33, "rev-vdW-DF2": -0.21, "optB88-vdW": -0.4, "HSE06-D3(BJ)": -0.52, "ωB97M-V": -0.39, "spread": "0.31 eV (94%)"}, "the_same_with_the_product_settled_to_a_lower_form_which_the_rates_do_not_use_eV": {"r²SCAN+rVV10": -1.11, "rev-vdW-DF2": -0.92, "optB88-vdW": -1.14, "HSE06-D3(BJ)": -1.28, "ωB97M-V": -1.27, "spread": "0.36 eV (32%)"}, "desorption_barrier_of_the_by_product_eV": {"r²SCAN+rVV10": 0.65, "rev-vdW-DF2": 0.51, "optB88-vdW": 0.64, "HSE06-D3(BJ)": 0.53, "ωB97M-V": 0.73, "spread": "0.22 eV (34%)"}, "vibrations": "calculated", "log10_prefactor_per_second_at_250_C": 13.1, "notes_on_the_results": {"doubts": ["A neighbouring proton served, and at the path's end its group hasn't got the reacting group's own in return.", "On its path the molecule comes near its periodic image, so the values include that contact."]}}, "other_reactions": [{"equation": "Hf(NMe₂)₄ → HfC₈H₂₄N₄*, with new covalent bonds, with further changes of bonds", "doubts": ["Some of these results are doubtful; see the notes after them."], "r²SCAN+rVV10": {"reaction_energy_eV": -2.14}, "notes_on_the_results": {"doubts": ["Bonds other than its own changed too, and the energies include that.", "Its reaction energy is that of a lower form of the product, to which no way was calculated."]}}], "notes_on_the_results": {"doubts": ["The bound molecule has a bond far longer than in the gas (Hf–N, by 20%), so it's only loosely called whole."]}}}, "inhibitor_on_the_clean_surfaces": {"W(110)": {"whole_molecule": {"held_by": "2 bonds between its Cl and the face's W", "shortest_distances_Å": {"its Cl to the face's W": 2.72}, "bader_charge_of_the_bound_molecule_e": -0.12, "binding_energy_eV": {"r²SCAN+rVV10": -1.0, "rev-vdW-DF2": -0.82, "optB88-vdW": -0.89, "spread": "0.18 eV (18%)"}, "vibrations": "calculated", "desorption": {"log10_prefactor_per_second_at_250_C": 17.6, "log10_rate_constant_per_second": {"r²SCAN+rVV10": [6.6, 8.7, 10.1], "rev-vdW-DF2": [8.8, 10.5, 11.6], "optB88-vdW": [7.9, 9.8, 11.0], "spread": [2.2, 1.8, 1.5]}}}, "fastest_reaction_by_r²SCAN+rVV10_at_250_C": {"equation": "Si(nPr)Cl₃ → SiC₃H₇* + Cl* + Cl* + Cl*", "doubts": ["Its top is the highest structure on the lowest way through all that DFT's search calculated, and may be no true saddle.", "Some of these results are doubtful; see the notes after them."], "sort": "a reaction in which its Si–Cl bond parts", "lengths_at_its_top_Å": {"Si–Cl, parting": 2.11}, "bader_charge_of_the_gas's_atoms_at_its_end_e": -2.1, "reaction_energy_eV": {"r²SCAN+rVV10": -5.73, "rev-vdW-DF2": -5.09, "optB88-vdW": -4.9, "spread": "0.83 eV (14%)"}, "vibrations": "calculated and estimated", "log10_prefactor_per_second_at_250_C": 12.2, "notes_on_the_results": {"doubts": ["An approximate top stands in for its transition state, so its rate is rough.", "Its reaction energy is that of a lower form of the product, to which no way was calculated."]}}, "other_reactions": [{"equation": "Si(nPr)Cl₃ → SiC₃H₇Cl* + Cl* + Cl*, in which further bonds part too", "doubts": ["Some of these results are doubtful; see the notes after them."], "r²SCAN+rVV10": {"reaction_energy_eV": -4.01}, "notes_on_the_results": {"doubts": ["Another proposed path, which might be lower, came to nothing in DFT.", "Bonds other than its own changed too, and the energies include that.", "Its reaction energy is that of a lower form of the product, to which no way was calculated."]}}]}, "Si₃N₄": {"cell": "1.16 nm², 105 atoms before the gas, 1×1 k-points and 510 eV", "whole_molecule": {"held_by": "no bond or hydrogen bond, going by distances", "shortest_distances_Å": {"its Cl to the face's H": 2.68}, "bader_charge_of_the_bound_molecule_e": -0.02, "binding_energy_eV": {"r²SCAN+rVV10": -0.68, "rev-vdW-DF2": -0.61, "optB88-vdW": -0.82, "HSE06-D3(BJ)": -0.84, "ωB97M-V": -0.75, "spread": "0.23 eV (34%)"}, "vibrations": "calculated", "desorption": {"log10_prefactor_per_second_at_250_C": 17.5, "log10_rate_constant_per_second": {"r²SCAN+rVV10": [10.6, 12.0, 12.8], "rev-vdW-DF2": [11.5, 12.6, "at once"], "optB88-vdW": [8.9, 10.6, 11.7], "HSE06-D3(BJ)": [8.8, 10.4, 11.6], "ωB97M-V": [9.8, 11.2, 12.2], "spread": [2.7, 2.2, null]}}}, "fastest_reaction_by_r²SCAN+rVV10_at_250_C": {"equation": "N–H* + Si(nPr)Cl₃ → N–Si(nPr)Cl₂* + HCl", "sort": "exchange of its Cl with the face's N–H", "lengths_at_its_top_Å": {"N–H, parting": 1.02, "Si–Cl, parting": 2.15, "Si–N, forming": 2.12}, "vibrations": "calculated", "log10_prefactor_per_second_at_250_C": 10.5}}}, "inhibitor_layers": {"W(110)": {"form": "a layer of SiC₃H₇ and Cl from Si(nPr)Cl₃, held by Si–W bonds (Si(nPr)Cl₃ → SiC₃H₇* + 3 Cl*)", "molecules_in_the_cell": 2, "molecules_per_nm2": 1.3, "height_Å": 5.7, "bonds_to_the_face_of_its_largest_fragment": {"Si–W": {"for_each_molecule": 4.0, "mean_Å": 2.63}}, "share_of_the_face_hidden_from_above": 0.71, "widest_opening_from_above_Å": 2.8, "widest_opening_with_one_missing_Å": 6.2, "energy_of_adding_the_first_eV": {"r²SCAN+rVV10": -5.49, "rev-vdW-DF2": -4.98, "optB88-vdW": -4.84, "spread": "0.65 eV (12%)"}, "loss_by_heat": {"equation": "C₃H₇Si* → C₃H₇* + Si*", "doubts": ["Some of these results are doubtful; see the notes after them."], "reaction_energy_eV": {"r²SCAN+rVV10": 1.35, "rev-vdW-DF2": 1.24, "optB88-vdW": 1.3, "spread": "0.11 eV (8%)"}, "vibrations": "calculated and estimated", "log10_rate_of_crossing_its_top_per_molecule_per_second": {"r²SCAN+rVV10": [-5.0, -1.5, 0.9], "rev-vdW-DF2": [-3.5, -0.3, 1.9], "optB88-vdW": [-4.4, -1.0, 1.3], "spread": [1.5, 1.2, 1.0]}, "notes_on_the_results": {"doubts": ["By r²SCAN+rVV10 at 250 °C its product mostly falls back, so its rate of crossing is an upper limit on its decomposing by this path.", "In C₃H₇Si* → C₃H₇* + Si* nothing was followed to the gas. Its products lie where the path ended, which may be far above their lowest places. So the molecule may decompose nearly as fast as it crosses that top."]}}}, "Si₃N₄": {"form": "a layer of SiC₃H₇Cl₂ from Si(nPr)Cl₃, held by Si–N bonds, in place of some of the face's H (Si(nPr)Cl₃ + H* → SiC₃H₇Cl₂* + HCl)", "doubts": ["Some of these results are doubtful; see the notes after them."], "molecules_in_the_cell": 3, "molecules_per_nm2": 2.6, "height_Å": 5.2, "bonds_to_the_face": {"Si–N": {"for_each_molecule": 1.0, "mean_Å": 1.69}}, "share_of_the_face_hidden_from_above": 0.86, "widest_opening_from_above_Å": 2.5, "widest_opening_with_one_missing_Å": 4.0, "face's_protons_left_in_the_cell": {"N–H": 12}, "energy_of_adding_the_first_eV": {"r²SCAN+rVV10": -0.54, "rev-vdW-DF2": -0.52, "optB88-vdW": -0.7, "HSE06-D3(BJ)": -0.77, "ωB97M-V": -0.68, "spread": "0.25 eV (46%)"}, "loss_by_heat": {"equation": "C₃H₈Cl₂NSi* + H* → C₃H₉Cl₂NSi", "doubts": ["Some of these results are doubtful; see the notes after them."], "reaction_energy_with_the_by_product_in_the_gas_eV": {"r²SCAN+rVV10": 3.14, "rev-vdW-DF2": 2.82, "optB88-vdW": 3.2, "HSE06-D3(BJ)": 3.37, "ωB97M-V": 3.46, "spread": "0.64 eV (20%)"}, "vibrations": "calculated", "log10_rate_per_molecule_per_second": {"r²SCAN+rVV10": [-19.3, -13.1, -8.8], "rev-vdW-DF2": [-17.2, -11.4, -7.4], "optB88-vdW": [-18.3, -12.2, -8.0], "HSE06-D3(BJ)": [-19.6, -13.0, -8.7], "ωB97M-V": [-20.8, -14.1, -9.6], "spread": [3.6, 2.7, 2.2]}, "notes_on_the_results": {"doubts": ["The layer is crowded, in that its weakest molecule gains 0.6 eV less than a lone one in r²SCAN+rVV10. Any one molecule's loss can relieve that, so a fast loss may only thin the layer."]}}, "loss_by_H₂O": {"equation": "C₃H₇Cl₂Si* + H₂O → C₃H₈Cl₂OSi + H*", "doubts": ["Some of these results are doubtful; see the notes after them."], "reaction_energy_with_the_by_product_in_the_gas_eV": {"r²SCAN+rVV10": 0.12, "rev-vdW-DF2": 0.13, "optB88-vdW": 0.39, "HSE06-D3(BJ)": 0.38, "ωB97M-V": 0.38, "spread": "0.27 eV (225%)"}, "vibrations": "calculated", "log10_rate_per_molecule_per_second": {"r²SCAN+rVV10": [-7.1, -5.5, -4.3], "rev-vdW-DF2": [-7.6, -5.9, -4.6], "optB88-vdW": [-7.8, -6.0, -4.8], "HSE06-D3(BJ)": [-8.9, -6.9, -5.5], "ωB97M-V": [-9.1, -7.0, -5.6], "spread": [2.0, 1.5, 1.3]}, "notes_on_the_results": {"doubts": ["A stretch of its way has no located saddle, and a higher one may lie there.", "The layer is crowded, in that its weakest molecule gains 0.6 eV less than a lone one in r²SCAN+rVV10. Any one molecule's loss can relieve that, so a fast loss may only thin the layer."]}}, "notes_on_the_results": {"doubts": ["Its first molecule's energy is -0.54 eV in r²SCAN+rVV10, where the separate calculation of its reactions on the clean face gave -0.04, at another site or in another pose or cell."]}}}, "precursor_on_a_full_layer": {"W(110)": {"note": "These take the layer as given, though r²SCAN+rVV10 doesn't show it to stay at 350 °C.", "cell": "1.48 nm², with 112 atoms in the slab and its layer, 2×2 k-points and a cutoff of 510 eV", "doubts": ["Some of these results are doubtful; see the notes after them."], "whole_molecule": {"held_by": "bonding of its N to the face's W and bonding of its Hf to an inhibitor's Cl", "shortest_distances_Å": {"its Hf to an inhibitor's Cl": 2.97, "its N to the face's W": 2.32}, "height_of_its_Hf_above_the_undisturbed_layer's_highest_heavy_atom_Å": -0.2, "bader_charge_of_the_bound_molecule_e": 0.04, "binding_energy_eV": {"r²SCAN+rVV10": -1.56, "rev-vdW-DF2": -1.16, "optB88-vdW": -1.44, "spread": "0.40 eV (26%)"}, "vibrations": "estimated", "desorption": {"log10_prefactor_per_second_at_250_C": 22.2, "log10_rate_constant_per_second": {"r²SCAN+rVV10": [3.8, 7.3, 9.7], "rev-vdW-DF2": [8.5, 11.1, 12.9], "optB88-vdW": [5.2, 8.4, 10.6], "spread": [4.7, 3.8, 3.2]}}}, "other_reactions": [{"equation": "Hf(NMe₂)₄ → C₈H₂₃HfN₄* + H*, by C–H scission", "doubts": ["Some of these results are doubtful; see the notes after them."], "r²SCAN+rVV10": {"reaction_energy_eV": -0.99}, "notes_on_the_results": {"doubts": ["The search moved inhibitors by up to 1.6 Å across the face, and the energies include that. No barrier to those moves was calculated, so the layer may block more than this shows."]}}], "notes_on_the_results": {"doubts": ["The search moved inhibitors by up to 3.2 Å across the face, and the energies include that. No barrier to those moves was calculated, so the layer may block more than this shows."]}}, "Si₃N₄": {"cell": "1.16 nm², with 141 atoms in the slab and its layer, 1×1 k-points and a cutoff of 510 eV", "not_searched": ["The clean face's reaction Hf(NMe₂)₄ → HfC₈H₂₄N₄*, with new covalent bonds, with further changes of bonds wasn't searched here."], "whole_molecule": {"held_by": "no bond or hydrogen bond, going by distances", "shortest_distances_Å": {"its H to an inhibitor's Cl": 2.69}, "height_of_its_Hf_above_the_undisturbed_layer's_highest_heavy_atom_Å": 1.5, "bader_charge_of_the_bound_molecule_e": 0.01, "binding_energy_eV": {"r²SCAN+rVV10": -0.79, "rev-vdW-DF2": -0.69, "optB88-vdW": -1.09, "HSE06-D3(BJ)": -0.83, "ωB97M-V": -0.93, "spread": "0.40 eV (51%)"}, "vibrations": "estimated", "desorption": {"log10_prefactor_per_second_at_250_C": 19.1, "log10_rate_constant_per_second": {"r²SCAN+rVV10": [11.0, 12.6, "at once"], "rev-vdW-DF2": [12.2, "at once", "at once"], "optB88-vdW": [7.5, 9.7, 11.2], "HSE06-D3(BJ)": [10.6, 12.2, "at once"], "ωB97M-V": [9.3, 11.2, 12.4], "spread": [4.7, null, null]}}}}}, "precursor_on_a_layer_with_one_molecule_missing": {"W(110)": {"note": "These take the layer as given, though r²SCAN+rVV10 doesn't show it to stay at 350 °C.", "cell": "1.48 nm², with 98 atoms in the slab and its layer, 2×2 k-points and a cutoff of 510 eV", "doubts": ["Some of these results are doubtful; see the notes after them."], "not_searched": ["No further reaction was searched, since in the learned potential the precursor reacts freely with the face itself."], "whole_molecule": {"held_by": "bonding of its Hf to the face's W and bonding of its N to the face's W", "shortest_distances_Å": {"its Hf to the face's W": 2.96}, "height_of_its_Hf_above_the_undisturbed_layer's_highest_heavy_atom_Å": -1.6, "bader_charge_of_the_bound_molecule_e": -0.3, "binding_energy_eV": {"r²SCAN+rVV10": -3.85, "rev-vdW-DF2": -3.3, "optB88-vdW": -3.36, "spread": "0.55 eV (14%)"}, "vibrations": "estimated", "desorption": {"log10_prefactor_per_second_at_250_C": 24.0, "log10_rate_constant_per_second": {"r²SCAN+rVV10": [-20.8, -12.2, -6.4], "rev-vdW-DF2": [-14.2, -6.9, -1.9], "optB88-vdW": [-14.9, -7.4, -2.4], "spread": [6.6, 5.3, 4.5]}}}, "fastest_reaction_by_r²SCAN+rVV10_at_250_C": {"equation": "Hf(NMe₂)₄ → C₈H₂₃HfN₄* + H*, by C–H scission", "doubts": ["Some of these results are doubtful; see the notes after them."], "sort": "scission of one of its C–H bonds", "lengths_at_its_top_Å": {"C–H, parting": 1.48}, "reaction_energy_eV": {"r²SCAN+rVV10": -4.51, "rev-vdW-DF2": -3.8, "optB88-vdW": -3.72, "spread": "0.79 eV (18%)"}, "vibrations": "estimated", "log10_prefactor_per_second_at_250_C": 13.3, "notes_on_the_results": {"doubts": ["The search moved inhibitors by up to 1.6 Å across the face, and the energies include that. No barrier to those moves was calculated, so the layer may block more than this shows."]}}, "notes_on_the_results": {"doubts": ["The search moved inhibitors by up to 1.5 Å across the face, and the energies include that. No barrier to those moves was calculated, so the layer may block more than this shows."]}}, "Si₃N₄": {"cell": "1.16 nm², with 129 atoms in the slab and its layer, 1×1 k-points and a cutoff of 510 eV", "not_searched": ["The clean face's reaction Hf(NMe₂)₄ → HfC₈H₂₄N₄*, with new covalent bonds, with further changes of bonds wasn't searched here."], "whole_molecule": {"held_by": "no bond or hydrogen bond, going by distances", "shortest_distances_Å": {"its Hf to an inhibitor's Cl": 3.64}, "height_of_its_Hf_above_the_undisturbed_layer's_highest_heavy_atom_Å": 2.7, "bader_charge_of_the_bound_molecule_e": 0.01, "binding_energy_eV": {"r²SCAN+rVV10": -0.63, "rev-vdW-DF2": -0.56, "optB88-vdW": -0.87, "HSE06-D3(BJ)": -0.69, "ωB97M-V": -0.72, "spread": "0.31 eV (49%)"}, "vibrations": "estimated", "desorption": {"log10_rate_constant_per_second": {"r²SCAN+rVV10": [12.9, "at once", "at once"], "rev-vdW-DF2": ["at once", "at once", "at once"], "optB88-vdW": [10.1, 11.8, 13.0], "HSE06-D3(BJ)": [12.2, "at once", "at once"], "ωB97M-V": [11.9, "at once", "at once"]}}}, "fastest_reaction_by_r²SCAN+rVV10_at_250_C": {"equation": "N–H* + Hf(NMe₂)₄ → N–Hf(NMe₂)₃* + HNMe₂", "sort": "exchange of its NMe₂ with the face's N–H", "lengths_at_its_top_Å": {"N–H, parting": 1.57, "H–N, forming": 1.1, "Hf–N, forming": 3.0}, "reaction_energy_with_the_by_product_in_the_gas_eV": {"r²SCAN+rVV10": 0.09, "rev-vdW-DF2": 0.34, "optB88-vdW": 0.04, "HSE06-D3(BJ)": 0.01, "ωB97M-V": -0.1, "spread": "0.44 eV"}, "desorption_barrier_of_the_by_product_eV": "The products lie under 0.1 eV higher apart than where the path ended, which may be a strained state.", "vibrations": "calculated and estimated", "log10_prefactor_per_second_at_250_C": 8.5}, "notes_on_the_results": {"doubts": ["The precursor binds less strongly here than on the full layer. That layer's pose was tried here too, less the missing molecule, and did worse than there."]}}}, "comparison": {"about": "These are calculated steps on ideal slabs, and no forecast of whether or where a film grows, even where the methods agree. A rule that we built on such steps called 22 of 50 published cases of selective deposition rightly (44%), where always saying “no selectivity” gets 25. What follows comes from the same states as the rates above. The precursor's uptake is how often an empty site gains it for at least a second. Where the bound molecule stays that long, every collision is assumed to count, less any that a calculated saddle before that state turns back. Otherwise it's the collisions times the chance of its likeliest reaction that leaves its central atom there. It has a range where a product can fall back or carry that atom off, or where the whole molecule, if it ignored its neighbours, would fill most sites but leaves within a second, as the further step that uses that state up takes a second or no time. Where r²SCAN+rVV10 has a by-product leave within that second, its calculated exit is the further step, and gives no range. By our own criterion the inhibitor stays where a lone molecule takes the layer's form within 100 s at 100 Pa, and then can't return to the gas within a second. A form that loses an H to a metal, or an acidic one to a bare metallic nitride's N or a metal's adsorbed O (whose hop to the metal is assumed), stays instead unless it's over 0.2 eV uphill in free energy, with that H adsorbed or gone as H₂ at 0.1 Pa, and always where we lack the H's energy. The layer is then taken to be complete, unless heat removes one of its molecules, or takes one over the top of a scission on a metal (other than a β hydrogen's), within a second, which may only thin it, and the precursor then has no rate. Nor has it where a form that wouldn't last crosses such a top, or loses one of two fragments other than H, sooner than it returns to the gas. Otherwise, where no form stays the surface is taken to be clean, though a few molecules may still break there, and where only another form does, whose layer wasn't calculated, the precursor has no rate. A layer is full by our own cut-off on what a further molecule gains, and a missing molecule's site is as it was before the inhibitor came. Further bonds, cross-links and reactions of a molecule's leftover ligands are left out, and only a few sorts of loss were searched. A form that has given off a by-product is assumed not to return, though on a hydroxylated oxide it might, by taking a neighbouring OH's proton.", "the_inhibitor's_fate": {"W(110)": {"r²SCAN+rVV10": ["stays", "stays", "thins or decomposes"], "rev-vdW-DF2": ["stays", "stays", "thins or decomposes"], "optB88-vdW": ["stays", "stays", "thins or decomposes"]}, "Si₃N₄": {"r²SCAN+rVV10": ["stays", "stays", "stays"], "rev-vdW-DF2": ["stays", "stays", "stays"], "optB88-vdW": ["stays", "stays", "stays"], "HSE06-D3(BJ)": ["stays", "stays", "stays"], "ωB97M-V": ["stays", "stays", "stays"]}}, "log10_of_the_precursor's_uptake_on_W(110)_over_that_on_Si₃N₄": {"without the inhibitor": {"r²SCAN+rVV10": [0.8, 2.3, 3.5], "rev-vdW-DF2": [3.5, 4.9, 5.8], "optB88-vdW": [0.3, 1.9, 3.3], "spread": [3.2, 3.0, 2.5]}}, "at_250_C": {"the inhibitor": "By r²SCAN+rVV10, on W(110) the inhibitor stays, and on Si₃N₄ it stays. On W(110) the inhibitor's own barrier is rough, as its top is no saddle. On W(110) heat breaks up a better-held molecule of the layer in very roughly 10^1 s (C₃H₇Si* → C₃H₇* + Si*, +1.3 eV), though its fragments lie so high, where its path ended, that they would nearly always rejoin. What that leaves can differ from the calculated gap. On W(110) one more molecule would still lower the free energy, by about 2.3 eV, so a real layer is probably denser, and may block better. On W(110) no rate is given for the layer's loss by H₂O. On Si₃N₄ each of its molecules keeps a reactive group on its Si, whose further reactions are left out.", "without the inhibitor": "By r²SCAN+rVV10, on W(110) the precursor binds by 4.0 eV and stays, and is assumed to be taken up at every collision, which is an upper limit, as any barrier on its way in is left out. On Si₃N₄ the precursor is taken up by reacting (N–H* + Hf(NMe₂)₄ → N–Hf(NMe₂)₃* + HNMe₂), at about 10^2 s⁻¹. Its calculated uptake is at least tenfold faster on W(110) by all 3 methods. It's over 1 s⁻¹ on both by r²SCAN+rVV10 and optB88-vdW."}}, "run_times": {"about": "Measured hours of all the calculations that this pair draws on, most of which other records share. A card is a GPU.", "programs": ["dft", "dft", "PET-MAD-S 1.6.0", "simple-dftd3 1.7"], "r²SCAN+rVV10": {"core_hours": 1093.75, "card_hours": 0.75}, "rev-vdW-DF2": {"core_hours": 147.06}, "optB88-vdW": {"core_hours": 126.32}, "HSE06-D3(BJ)": {"core_hours": 26.0, "card_hours": 0.11}, "ωB97M-V": {"core_hours": 179.32, "card_hours": 0.23}, "searches, and other runs": {"core_hours": 518.26, "card_hours": 0.23}}}